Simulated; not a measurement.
{"formula": "Y2ScMg8", "space_group": "C2/m", "property": "optical response and colour of a metal", "method": {"name": "r²SCAN", "program": "dft", "known_error": "In our tests on 21 metals, its reflectance near 633 nm missed the measured one by 4 percentage points in the median, but by 19 to 28 in copper, TiN and AuAl₂, and in an earlier test by 38 in VN."}, "notes": ["The spectrum is that of independent particles, without local fields or spin–orbit coupling. The free electrons' damping isn't calculated, but taken as 0.1 eV. The transitions between bands are smeared by 0.1 eV, and their lifetimes, which would smooth peaks and dips, are left out.", "A reflectance is a flat surface's at normal incidence, and the colour is that of its mirror reflection in daylight. They and ε are means over polarisations. The film is free-standing and has that mean ε, and the sunlight is AM1.5G. The sphere is far smaller than the wavelength, and a value for a range is a mean over photon energy.", "The lowest plasmon is taken as the first energy at which ε₁ rises through zero with an ε₂ under 2, or under 5 if that zero is sharp. The strongest peak of energy loss can lie far higher. Over 8 eV ε₁ often grazes zero, so the plasmon can be many eV wide, and another zero could have counted. Its energy hasn't been tested against measurement."], "structure": {"cell": {"a": 15.816, "b": 4.986, "c": 7.168, "beta": 107.61}, "sites": [["Y", "4i", 0.2776, 0, 0.3532], ["Sc", "2a", 0, 0, 0], ["Mg", "4i", 0.087, 0, 0.4509], ["Mg", "4i", 0.1701, 0, 0.888], ["Mg", "4i", 0.3599, 0, 0.8558], ["Mg", "4i", 0.476, 0, 0.2779]], "relaxed_in": "r²SCAN", "starting_structure": "a calculated one from the Alexandria database"}, "values": {"unscreened_plasma_energy_of_free_electrons_eV": 3.09, "least_unscreened_plasma_energy_over_polarisations_eV": 2.79, "polarisation_of_plasmon_and_onset": "in the direction in which the crystal conducts best", "lowest_plasmon_eV": 11.32, "interband_onset_eV": null, "reflectance_percent": {"450 nm": 63, "550 nm": 62, "633 nm": 64, "650 nm": 65}, "permittivity_at_633_nm": {"ε1": -9.8, "ε2": 18}, "interband_ε2": {"0.5 eV": 86, "0.75 eV": 67, "1 eV": 49, "1.25 eV": 34, "1.5 eV": 27, "2 eV": 17, "3 eV": 9.5, "5 eV": 3.4}, "plasmonic_quality_−ε1/ε2_at_633_nm": 0.55, "colour_CIELAB": {"L*": 83, "a*": 2, "b*": 0, "C*": 2}, "sunlight_absorbed_by_an_opaque_piece_percent": 33, "daylight_through_a_10_nm_film_percent": 26, "width_of_hyperbolic_range_eV": 0.0, "absorption_of_a_small_sphere_in_water_um2_per_um3": {"400 to 700 nm": 18, "700 to 1350 nm": 4.4}, "mean_interband_ε2_from_800_to_2500_nm": 50}, "ground_state": {"method": "r²SCAN", "program": "dft", "energy_above_hull_meV_per_atom": 52, "magnetic_order": "none"}, "notes_on_the_results": {"notes": ["The free electrons' plasma energy is 3.09 eV (3.3 along b, 3.2 along a and 2.8 perpendicular to the ab plane). The plasmon is given for light polarised in the direction in which the crystal conducts best. With the transitions between bands, the lowest plasmon lies at 11.32 eV, where that polarisation's ε₁ rises through zero and ε₂, with the free electrons' part, is 0.13.", "For light polarised in the direction in which the crystal conducts best, the ε₂ of the transitions between bands is already over 1 at 0.3 eV, the lowest energy that is looked at, so no onset is given. A clear window, in which it stays under 1 just above the plasmon, is looked for only where the plasmon lies under 5 eV.", "At 633 nm, depending on the polarisation, the reflectance runs from 59 to 69%, a contrast of 10 points.", "The absorption of a small sphere of it in water has no strong, clear peak between 0.5 and 5 eV, but rises to 141 μm² per μm³ by 5 eV. The sphere's plasmon needs ε₁ near −3.5 and a small ε₂.", "From 0.34 eV to 0.78 eV, ε₁ is negative for one polarisation and positive for another. But to count as hyperbolic it has to be larger in size than ε₂ in both, and no such range is 0.05 eV wide. Within that stretch it comes nearest at 0.52 eV, where ε is −25 + 76i along b and 18 + 86i nearly perpendicular to the ab plane."]}, "run_times": {"this_property": ["r²SCAN single point with independent-particle optics (11 atoms, 243 k-points, 148 bands, k·p interpolation between the k-points): 40 s on 16 vCPUs (AMD EPYC)."]}}